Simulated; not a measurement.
{"formula": "CsHSO4", "space_group": "P2_1/c", "property": "electric field gradients and quadrupole couplings", "method": {"name": "r²SCAN", "program": "dft", "known_error": "In our tests on 74 crystals, 83 quadrupole couplings of various elements lay typically 10% from the measured ones, and within 25% four times in five, though small ones can be far off."}, "notes": ["The gradients are for atoms at rest. Vzz is the tensor's principal value of largest size. A coupling is the size of eQVzz/h, for the isotope's tabulated quadrupole moment Q (Stone, IAEA, INDC(NDS)-0833, 2021). A site's number counts its element's sites in the structure's order.", "Our tests had no ²H. Where water or a CH₃, NH₃ or NH₄ group turns, a measured coupling is an average, and can be far smaller.", "The remaining notes are on the crystal's structure and ground state.", "The gap in r²SCAN is typically 20 to 30% too narrow, by our tests."], "caution": "Some of these results are doubtful; see the notes after them.", "structure": {"cell": {"a": 7.634, "b": 8.083, "c": 7.823, "beta": 105.03}, "sites": [["Cs", "4e", 0.2147, 0.1255, 0.1867], ["H", "4e", 0.3562, 0.6486, 0.9892], ["S", "4e", 0.2486, 0.638, 0.2184], ["O", "4e", 0.098, 0.7406, 0.1237], ["O", "4e", 0.1956, 0.0055, 0.8041], ["O", "4e", 0.3408, 0.5616, 0.0767], ["O", "4e", 0.3922, 0.7368, 0.3374]], "relaxed_in": "r²SCAN", "starting_structure": "a calculated one from the Materials Project"}, "values": {"sites": {"Cs": {"Vzz_1e21_V_per_m2": 3.52, "asymmetry": 0.54, "isotope": "133Cs", "quadrupole_coupling_size_MHz": 0.292, "highest_NQR_line_MHz": 0.061}, "H": {"Vzz_1e21_V_per_m2": 2.46, "asymmetry": 0.16, "isotope": "2H", "quadrupole_coupling_size_MHz": 0.17, "highest_NQR_line_MHz": 0.134}, "S": {"Vzz_1e21_V_per_m2": 5.53, "asymmetry": 0.37, "isotope": "33S", "quadrupole_coupling_size_MHz": 9.27, "highest_NQR_line_MHz": 4.74}, "O1": {"Vzz_1e21_V_per_m2": 12.7, "asymmetry": 0.16, "Vzz_axis": "towards a neighbouring S", "isotope": "17O", "quadrupole_coupling_size_MHz": 7.89, "highest_NQR_line_MHz": 2.35}, "O2": {"Vzz_1e21_V_per_m2": 12.8, "asymmetry": 0.16, "Vzz_axis": "towards a neighbouring S", "isotope": "17O", "quadrupole_coupling_size_MHz": 7.9, "highest_NQR_line_MHz": 2.36}, "O3": {"Vzz_1e21_V_per_m2": 14.4, "asymmetry": 0.88, "Vzz_axis": "at 48° to the line to its nearest atom, an H", "isotope": "17O", "quadrupole_coupling_size_MHz": 8.92, "highest_NQR_line_MHz": 2.41}, "O4": {"Vzz_1e21_V_per_m2": 13.4, "asymmetry": 0.23, "Vzz_axis": "towards a neighbouring S", "isotope": "17O", "quadrupole_coupling_size_MHz": 8.27, "highest_NQR_line_MHz": 2.46}}}, "ground_state": {"method": "r²SCAN", "program": "dft", "energy_above_hull_meV_per_atom": 0, "magnetic_order": "none"}, "notes_on_the_results": {"notes": ["By Löwdin's projections, O2's p orbital along the axis of Vzz holds 1.44 electrons, and the two across it 1.76 each on average; O3's p orbital along the axis of Vzz holds 1.39 electrons, and the two across it 1.78 each on average; O4's p orbital along the axis of Vzz holds 1.44 electrons, and the two across it 1.77 each on average. These counts move charge from anions to cations, so they compare only between sites with like neighbours, and to about 0.03 electron. In our tests such counts followed large changes of a gradient, but not always those of about 10%.", "Where the asymmetry is near 1, Vzz's sign and axis say little."]}, "run_times": {"this_property": ["r²SCAN single point with electric field gradients (28 atoms, 90 k-points): 12 s on 16 vCPUs (AMD EPYC).", "r²SCAN single point (28 atoms, 90 k-points): 20 s on 16 vCPUs (AMD EPYC).", "Together these used 8.5 vCPU-minutes."]}}